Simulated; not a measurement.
{"formula": "C5H8S2", "space_group": "P2_1/c", "property": "orbital make-up of the electronic states", "method": {"name": "r²SCAN+rVV10, with Löwdin's projections of the states", "program": "our DFT code", "known_error": "In our tests on 61 crystals, our DFT code and VASP agreed within 0.05 eV on a centre and 1 point on a share nine times in ten, but another choice of orbitals often changes a share by 10 to 60% of itself, and typically moves a centre by 0.1 eV, or by 0.3 for an early metal's d and 0.7 for a metal's p."}, "notes": ["Our DFT code projects the states on free atoms' orbitals, made orthogonal by Löwdin's method, and our own script averages over energy, so counts and shares are approximate.", "A shell's centre is the mean energy of the middle 80% of its filled states, over all its element's atoms, and its marks are the means around their 10% and 90% points. Its count includes its share of the bonds, so a formally empty shell has one too.", "Energies are from the valence-band top, and states are counted down to −12 eV, or −17 for C 2p and S 3p. A shell may have gaps between its marks, so its centre is a mean and needn't be a level. Weight in a distant band can pull a mark far out, and the centre too.", "The shares of the highest filled and the lowest empty state are means over any states that are degenerate with them. Those within 0.3 eV can differ, since a flatter band nearby can outweigh that state.", "The rest of the states lies in shells that aren't named, such as most elements' outer s, or in no orbital, as between the atoms.", "The remaining notes are on the crystal's structure and ground state.", "In a crystal of molecules, the gap in r²SCAN+rVV10 was typically 35 to 45% narrower than by G₀W₀ in our tests."], "structure": {"cell": {"a": 5.697, "b": 18.897, "c": 5.673, "beta": 108.62}, "sites": [["C", "4e", 0.0239, 0.1185, 0.2161], ["C", "4e", 0.036, 0.6511, 0.5438], ["C", "4e", 0.1505, 0.046, 0.2756], ["C", "4e", 0.2141, 0.1595, 0.4266], ["C", "4e", 0.2403, 0.6254, 0.2711], ["H", "4e", 0.0291, 0.0017, 0.2806], ["H", "4e", 0.1054, 0.1851, 0.9243], ["H", "4e", 0.0986, 0.612, 0.6924], ["H", "4e", 0.1376, 0.1944, 0.5365], ["H", "4e", 0.2595, 0.6394, 0.092], ["H", "4e", 0.2629, 0.0328, 0.1576], ["H", "4e", 0.3551, 0.5793, 0.3497], ["H", "4e", 0.351, 0.1882, 0.3658], ["S", "4e", 0.3039, 0.6975, 0.502], ["S", "4e", 0.3445, 0.0769, 0.5847]], "relaxed_in": "r²SCAN+rVV10", "starting_structure": "a measured one from the Crystallography Open Database"}, "values": {"filled_shells": {"C 2p": {"electrons_per_atom": 3.1, "centre_eV": null, "lower_mark_eV": null, "upper_mark_eV": -2.5}, "H 1s": {"electrons_per_atom": 0.6, "centre_eV": -5.61, "lower_mark_eV": -9.0, "upper_mark_eV": -2.2}, "S 3p": {"electrons_per_atom": 4.1, "centre_eV": -2.29, "lower_mark_eV": -6.8, "upper_mark_eV": -0.2}}, "shares_within_0.3_eV_of_the_valence_band_top_percent": {"S 3p": 83, "H 1s": 8, "C 2p": 6, "the rest": 2}, "shares_within_0.3_eV_of_the_conduction_band_bottom_percent": {"S 3p": 37, "C 2p": 29, "H 1s": 5, "the rest": 28}, "shares_of_the_highest_filled_state_percent": {"S 3p": 85, "H 1s": 8, "C 2p": 6, "the rest": 2}, "shares_of_the_lowest_empty_state_percent": {"S 3p": 37, "C 2p": 29, "H 1s": 6, "the rest": 29}}, "ground_state": {"method": "r²SCAN+rVV10", "program": "our DFT code", "energy_above_hull_meV_per_atom": 181, "magnetic_order": "none"}, "notes_on_the_results": {"notes": ["Part of C 2p lies far down, among the s bands, which pull its lower mark down to −11.0 eV, and can pull its centre too, which comes out at −5.49 eV, so neither is given as a value.", "The remaining notes are on the crystal's structure and ground state.", "Its volume ends 5% smaller than in the measured structure from which it began. The calculation leaves out thermal and zero-point expansion."]}, "run_times": {"this_property": ["Our DFT code, r²SCAN+rVV10 single point with density of states (60 atoms, 75 k-points, 363-point k-mesh for the density of states): 82 s on 16 vCPUs (AMD EPYC)."]}}